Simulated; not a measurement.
{"formula": "BaLaScO4", "space_group": "I4mm", "property": "infrared spectrum", "method": {"name": "r²SCAN, from the harmonic vibrations at Γ and the Born charges", "program": "dft", "known_error": "In our tests of r²SCAN on 200 measured infrared and Raman lines of 41 crystals, half of the frequencies were within 1.6% and nine in ten within 7%, soft ones worst, but no intensity was compared with a measurement."}, "notes": ["By symmetry, the optical modes are B1, seen in Raman spectra alone; and 5A1 + 6E, seen in both Raman and infrared spectra.", "Only a few kinds of bond are examined in naming a mode's motion, so it may also stretch others.", "The lines are at their harmonic, transverse frequencies, and a negative one is imaginary. Stability away from Γ wasn't calculated. Intensities are areas, averaged over directions and for a mole of the formula as it's written. A relative one has the largest as 100, and is null where symmetry forbids the line. Brackets give the direction of the field that is absorbed. Only the main shares of the kinetic energy are given.", "The remaining notes are on the crystal's structure and ground state.", "The gap in r²SCAN is typically 20 to 30% too narrow, by our tests."], "caution": "Some of these results are doubtful; see the notes after them.", "values": {"infrared_active_lines": 11, "strongest_line_cm-1": null, "as_calculated_for_the_unstable_structure": {"strongest_line_cm-1": 304, "its_intensity_km_per_mol": 1651, "total_intensity_km_per_mol": 7165, "highest_polar_longitudinal_frequency_cm-1": 670, "lines": [{"frequency_cm-1": -67, "symmetry": "E (⊥ c)", "relative_intensity": 59, "raman_active": true, "kinetic_energy": "O 56%, La 38%"}, {"frequency_cm-1": 109, "symmetry": "E (⊥ c)", "relative_intensity": 22, "raman_active": true, "kinetic_energy": "Ba 59%, O 24%"}, {"frequency_cm-1": 183, "symmetry": "A1 (∥ c)", "relative_intensity": 14, "raman_active": true, "kinetic_energy": "Ba 61%, O 20%"}, {"frequency_cm-1": 204, "symmetry": "A1 (∥ c)", "relative_intensity": 61, "raman_active": true, "kinetic_energy": "La 49%, O 45%"}, {"frequency_cm-1": 208, "symmetry": "E (⊥ c)", "relative_intensity": 5, "raman_active": true, "kinetic_energy": "O 77%, Sc 16%"}, {"frequency_cm-1": 229, "symmetry": "E (⊥ c)", "relative_intensity": 11, "raman_active": true, "kinetic_energy": "O 92%"}, {"frequency_cm-1": 240, "symmetry": "A1 (∥ c)", "relative_intensity": 71, "raman_active": true, "kinetic_energy": "Sc 67%, O 29%", "motion": "stretches Sc–O"}, {"frequency_cm-1": 244, "symmetry": "B1", "relative_intensity": null, "raman_active": true, "kinetic_energy": "O 100%"}, {"frequency_cm-1": 304, "symmetry": "E (⊥ c)", "relative_intensity": 100, "raman_active": true, "kinetic_energy": "Sc 55%, O 44%"}, {"frequency_cm-1": 448, "symmetry": "A1 (∥ c)", "relative_intensity": 0, "raman_active": true, "kinetic_energy": "O 90%"}, {"frequency_cm-1": 519, "symmetry": "A1 (∥ c)", "relative_intensity": 14, "raman_active": true, "kinetic_energy": "O 99%", "motion": "stretches Sc–O"}, {"frequency_cm-1": 571, "symmetry": "E (⊥ c)", "relative_intensity": 77, "raman_active": true, "kinetic_energy": "O 90%", "motion": "stretches Sc–O"}]}}, "structure": {"cell": {"a": 4.08, "c": 12.904}, "sites": [["Ba", "2a", 0, 0, 0], ["La", "2a", 0, 0, 0.2857], ["Sc", "2a", 0, 0, 0.6454], ["O", "2a", 0, 0, 0.4697], ["O", "2a", 0, 0, 0.8097], ["O", "4b", 0, 0.5, 0.1585]], "relaxed_in": "r²SCAN", "starting_structure": "a calculated one from the Alexandria database"}, "ground_state": {"method": "r²SCAN", "program": "dft", "energy_above_hull_meV_per_atom": 47, "magnetic_order": "none"}, "notes_on_the_results": {"notes": ["No line or strength counts as a value, since the structure is unstable.", "The Born charges, as means over directions and each element's atoms, are 2.68 for Ba, 4.04 for La, 4.06 for Sc and −2.69 for O. A line's dipole needn't follow from the mean Born charges, since their principal values run from −3.84 to −2.08 for O.", "An imaginary frequency means that in r²SCAN the crystal would distort along that vibration. Moving the atoms along the vibration at 67i cm⁻¹ would lower the space group to Cm, or further, depending on how its components are combined."]}, "run_times": {"this_property": ["r²SCAN DFPT Γ-point phonons, permittivity and Born charges with their ground state (7 atoms, 100 k-points, further k-points of its own for the field's response): 51 s on 4 vCPUs (Intel Xeon)."]}}